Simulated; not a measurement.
{"formula": "K4CdNp3O12", "space_group": "Im-3m", "property": "magnetic ground state among collinear orders", "method": {"name": "r²SCAN+U (U = 1 eV on Np)", "program": "dft", "known_error": "Our tests don't give its error for the magnetic order of a compound of Np or Pu, and it can choose the wrong order, or give one to a crystal that really has none."}, "notes": ["The moments are spins alone, and a site's is that within a sphere whose radius is about 0.4 of its atom's shortest bond.", "A label such as O2 counts that element's sites, in the structure's order.", "The values with spin–orbit coupling rest on a further run, with no atom moved and the spins started along c. All the others leave it out. A small change in an actinide's spin doesn't show that the coupling matters little.", "The moments on neptunium are the spins alone, without the orbital moment, which opposes the spin and is usually as large or larger. The real moments on neptunium, and their order, may be quite different, or they may vanish.", "With spin–orbit coupling a gap in r²SCAN+U is usually too narrow, so it needn't be nearer the real one than the gap without."], "caution": "Some of these results are doubtful; see the notes after them.", "structure": {"cell": {"a": 8.503}, "sites": [["K", "8c", 0.25, 0.25, 0.25], ["Cd", "2a", 0, 0, 0], ["Np", "6b", 0, 0.5, 0.5], ["O", "12d", 0.25, 0, 0.5], ["O", "12e", 0.2723, 0, 0]], "relaxed_in": "r²SCAN+U (U = 1 eV on Np)", "starting_structure": "a calculated one from the Alexandria database"}, "values": {"magnetic_order": "antiferromagnetic", "kind_of_order_is_decided_in_this_method": true, "net_moment_μB_per_formula_unit": 0.0, "site_moments_μB": {"Np": [0.99, -0.99], "O2": [0.05, -0.05]}, "with_spin_orbit": {"sizes_of_spin_moments_μB": {"Np": 0.92}}, "without_it_on_the_same_k_points": {"sizes_of_spin_moments_μB": {"Np": 0.99}}, "list_of_orders": [{"order": "the ground state's order (spins opposed in all of the Np–Np pairs at 4.25 Å)", "energy_meV_per_magnetic_atom": -17.3}, {"order": "spins opposed in 2/3 of the Np–Np pairs at 4.25 Å", "energy_meV_per_magnetic_atom": -12.7}, {"order": "spins opposed in 1/3 of the Np–Np pairs at 4.25 Å", "energy_meV_per_magnetic_atom": -7.1}, {"order": "parallel spins", "energy_meV_per_magnetic_atom": 0}]}, "ground_state": {"method": "r²SCAN+U", "program": "dft", "energy_above_hull_meV_per_atom": 0}, "notes_on_the_results": {"notes": ["By their coarse meshes of k-points, the list's energies can be several meV off.", "Spins are opposed in all of the Np–Np pairs at 4.25 Å and in none at 6.01 Å. The spins form alternating (111) layers, 2.5 Å apart. The pairs that O bridges at over 140° are Np–O–Np at 4.25 Å (180°), all opposed.", "This is the lowest state found from five collinear starts. The list's distances and energies, per Np, are from rougher runs with fewer k-points, on the structure relaxed from parallel spins. With the full k-points, and relaxed only where that promised a gain, this state lies 17.2 meV per Np below parallel spins. Relaxing this order promised next to no gain, so its structure is the one to which the parallel start relaxed. The list leaves out the state without moments, which lies at +902.", "The electrons with a U may settle in several states, and this is the lowest that a search found in this cell.", "The ground state's band edges weren't searched for again with spin–orbit coupling, so its gap with that may be too wide."]}}